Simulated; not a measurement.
{"formula": "K2Fe(SO4)F3", "space_group": "Pbcn", "property": "surface energy and band edges", "of": {"face": "(1 1 0)", "termination": "half a plane of O, with K at 0.20 Å beneath it as cut"}, "method": {"name": "r²SCAN+U (U = 2.5 eV on Fe) on a slab, with HSE06 for the band edges that are marked so", "program": "dft", "known_error": "Magnets with a gap are untested, and on ten faces of other crystals ionisation energies were on average 0.8 eV too low in r²SCAN and 0.4 eV off in HSE06, and up to 1.7 and 1.1 too low. No slab in those tests had a U."}, "notes": ["The slab was started in the crystal's magnetic order, and no other was tried at the face.", "The moments are sizes, for each element's outermost atoms, however deep those lie. Each is within a sphere whose radius is about 0.4 of its atom's shortest bond, so a change in that bond at the face changes the value by that alone.", "The cut leaves half of one plane on each side, and a face that ends in a whole plane can have very different values.", "The cut breaks 12.1 K–O (2.69 to 3.50 Å) and 8.1 K–F (2.75 to 2.91 Å) bonds per nm², for the two new faces together.", "With a U, the d or f electrons at a face may have several states, and no other was sought.", "The slab is bare and stoichiometric. A learned potential (PET-OMat) chose its cut and starting positions, from which r²SCAN+U relaxed it, with its middle held. A reconstruction may have been missed.", "The remaining notes are on the crystal's structure and ground state.", "In our tests on oxides, the gap in r²SCAN with a U missed measured ones by 0.5 eV on average, and was about as often too wide as too narrow.", "r²SCAN+U can choose the wrong magnetic order, or give one to a crystal that really has none."], "structure": {"cell": {"a": 10.955, "b": 8.412, "c": 7.167}, "sites": [["K", "8d", 0.1967, 0.3284, 0.1877], ["Fe", "4a", 0, 0, 0], ["S", "4c", 0, 0.6854, 0.25], ["O", "8d", 0.0582, 0.2081, 0.6054], ["O", "8d", 0.0967, 0.4086, 0.8352], ["F", "4c", 0, 0.1027, 0.25], ["F", "8d", 0.1661, 0.0596, 0.9751]], "relaxed_in": "r²SCAN+U (U = 2.5 eV on Fe)", "starting_structure": "a calculated one from the Materials Cloud three-dimensional crystals database, as copied in the data set Massive Atomic Diversity", "slab": {"atoms": 132, "thickness_A": 20.0, "surface_cell": {"a": 7.17, "b": 13.81, "gamma": 90.0}}}, "values": {"surface_energy_J_per_m2": 0.26, "ionisation_energy_eV": 6.43, "electron_affinity_eV": 3.53, "ionisation_energy_hse06_eV": 7.32, "electron_affinity_hse06_eV": 3.24, "gap_at_face_eV": 2.9, "tensile_surface_stress_averaged_over_directions_N_per_m": 0.1, "outer_atoms_move_out_from_slab_middle_A": {"O": 0.05}, "moment_within_spheres_of_topmost_atoms_μB": {"Fe": 4.01}, "their_moment_within_spheres_in_the_crystal_μB": {"Fe": 4.01}}, "ground_state": {"method": "r²SCAN+U", "program": "dft", "energy_above_hull_meV_per_atom": 0, "magnetic_order": "antiferromagnetic"}, "run_times": {"this_property": ["The learned potential PET-OMat, first guess at the structure, which DFT may not use (44 atoms): 11 s on 4 vCPUs (Intel Xeon).", "The learned potential PET-OMat, screening and relaxations of candidate slabs, 4 runs: from 2.7 min (at most 96 atoms, 1 face) to 18 min (at most 200 atoms, 6 faces) on 16 vCPUs (AMD EPYC), summing to 33 min.", "r²SCAN+U relaxation in a fixed cell, 6 runs (6 k-points, spin-polarised, cell with vacuum): from 67 s (44 atoms, 6 steps) to 7.2 min (132 atoms, 8 steps) on 16 vCPUs (Intel Xeon), summing to 21 min.", "r²SCAN+U single point, 12 runs (spin-polarised): from 22 s (44 atoms, 3×3×3 k-mesh) to 5.0 min (132 atoms, 6 k-points, cell with vacuum) on 16 vCPUs (Intel Xeon), summing to 17 min.", "r²SCAN+U single point with band energies, 4 runs (spin-polarised): from 27 s (44 atoms, 12 k-points, bands at 1 k-point) to 6.6 min (132 atoms, 6 k-points, bands at 14 k-points, cell with vacuum) on 16 vCPUs (Intel Xeon), summing to 16 min.", "HSE06 single point with band energies (44 atoms, 12 k-points, bands at 6 k-points, spin-polarised): 75 s on 32 vCPUs (Intel Xeon).", "HSE06 single point, 3 runs (spin-polarised, cell with vacuum): from 2.7 min (44 atoms, 4 k-points) to 8.3 min (88 atoms, 4 k-points) on 16 vCPUs (Intel Xeon), summing to 17 min.", "Together these used 29 vCPU-hours.", "These runs were for 3 cuts of its faces together."]}}